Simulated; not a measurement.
{"title": "SiH₄(g) → SiH₃* + H*, at an adatom and the nearest rest atom (bare Ge and bare Ge) on Ge(111)-2×2 with adatoms", "sort": "dissociative adsorption", "process": "epitaxy on Ge from the vapour, or its doping, pretreatment or contamination", "equation": "SiH₄(g) → SiH₃* + H*", "surface": "Ge(111)-2×2 with adatoms: one adatom over a second-layer atom (the T4 site) and one rest atom in each 2×2 unit, as a model of the clean face's larger reconstruction. It is clean. The site is an adatom and the nearest rest atom (Ge and Ge), which are bare. In the equation, * marks a group on the surface.", "molecules": ["silane"], "series": [{"series": "dissociative adsorption, as the crystal changes (reaction: SiH₄(g) → SiH₃* + H*; face: (111)-2×2 with adatoms; cover of the other sites: none; site: an adatom and the nearest rest atom)", "what_changes": "the crystal", "here": "Ge, at an adatom and the nearest rest atom (bare Ge and bare Ge)"}, {"series": "dissociative adsorption, as the face changes (reaction: SiH₄(g) → SiH₃* + H*; crystal: Ge; cover of the other sites: none)", "what_changes": "the face", "here": "(111)-2×2 with adatoms, at an adatom and the nearest rest atom (bare Ge and bare Ge)"}, {"series": "dissociative adsorption, as the reaction changes (crystal: Ge; face: (111)-2×2 with adatoms; cover of the other sites: none; at an adatom and the nearest rest atom (bare Ge and bare Ge))", "what_changes": "the reaction", "here": "SiH₄(g) → SiH₃* + H*"}], "method": {"slab": "The slab has 8 atomic layers, and was built at the bulk's r²SCAN+rVV10 lattice constants. Its lowest two layers are held, as is the underside's ending of H. The top's reconstruction and cover were chosen, and weren't tested against others. For this record DFT relaxed all but the 36 held atoms of the slab's 111 (Ge₉₉H₁₂), in a periodic cell of 13.86 by 13.86 Å at 60° (1.66 nm²) that is 30 Å high.", "dft": "Plane-wave PAW DFT in our DFT code, with a cutoff of 510 eV (around which the plane waves fade out), a 2×2 mesh of k-points shifted from Γ by 0.5 and 0.5 of a step, Gaussian smearing of 0.02 eV and a dipole correction. Each gas is one molecule in a box, at the same cutoff. Structures were converged on r²SCAN+rVV10's own forces, to 0.03 eV/Å unless a doubt says otherwise, by our optimiser, in which a learned potential only chooses the next point. Each energy is then a single point with a search for lower electronic states, magnetic ones included. The values in HSE06-D3(BJ), rev-vdW-DF2 and RPBE are such single points on r²SCAN+rVV10's structures, and not those methods' own minima or saddles. RPBE has no dispersion term, so can put a state that dispersion binds, as it does a large adsorbed molecule, far too high.", "search": "Paths were searched with the potential PET-MAD (PET-MAD-S 1.6, learned from r²SCAN without spin), with D3(BJ) added. From 4 choices of reacting atoms it relaxed 105 poses with the bonds half made, tried to climb from 18 of them to saddles, and drove the bonds from 10 other starts, and found 23 paths, repeats included. The choices were of these sorts: SiH₃ goes to the Ge adatom and H to the Ge rest atom; SiH₃ goes to the Ge rest atom and H to the Ge adatom. 6 of the lowest paths were then tried in DFT. The record gives one that runs downhill from the gas if there is one, and otherwise the lowest, preferring those without side reactions. Each saddle has a negative curvature in DFT, and was followed down on both sides. A lower path, or another reaction altogether, may exist. Any barrier between the gas and the path's start wasn't searched for in DFT.", "zero_point_terms": "They are harmonic, from the vibrations of 16 atoms at and around the reacting bonds, with all the others held. Each is for r²SCAN+rVV10's own states, and needn't suit a method whose value is between others.", "warnings": "The optimiser's points go through the program's interface for dynamics, which can warn of a trajectory's energy whenever the search jumps to an unrelated structure. A real change of electronic state at a given structure shows against its single point, and is then listed as a doubt."}, "known_errors": ["This sort of step missed our check against measurements. Against 3 measured activation energies of hydrides' and HCl's sticking on Si(001) and Ge(001), with zero-point terms added and the lowest of our mechanisms for each, r²SCAN+rVV10 was off by 0.33 eV on average (98% of their mean size), and too low in each. On the same structures the error was 0.26 eV (77%) in HSE06-D3(BJ), 0.21 eV (62%) in rev-vdW-DF2, 0.19 eV (57%) in RPBE. An apparent activation energy of sticking is only a rough measure of the saddle's energy from the gas.", "In 94 random steps of this kind, a second search with two to four times the tries found a path more than 0.1 eV lower, or one with no barrier, in 6, where barriers averaged 1.0 eV. Six slower ones hadn't ended, and neither search can find a mechanism that wasn't among its routes.", "On our structures, mostly of non-metals, VASP's single points repeated 133 of r²SCAN+rVV10's barriers to 0.008 eV on average (1% of their mean size), and 159 reaction energies to 0.012 eV (1%). A finer k-mesh moved such values by under 0.01 eV on average (under 1%), and by 0.17 eV at most.", "Energies are electronic ones, extrapolated to no smearing, with no zero-point, thermal or entropy terms and no spin–orbit coupling. They hold for this slab and coverage, and the slab's size wasn't varied for this case."], "reacting_bonds": {"site_and_mechanism": "SiH₃ goes to the Ge rest atom and H to the Ge adatom", "bonds_to_form": ["Si112–Ge3", "H113–Ge110"], "bonds_to_break": ["Si112–H113"], "bonds_free_to_break_or_stay": ["Ge110–Ge4"]}, "outcome": "One saddle was found on the path.", "values": [{"quantity": "barrier", "definition": "The energy of the saddle less that of the adsorbed complex. The path itself starts 0.11 eV above the latter, and no barrier between those two was calculated.", "eV": {"r²SCAN+rVV10": 0.79, "HSE06-D3(BJ)": 0.82, "rev-vdW-DF2": 0.92, "RPBE": 1.0}, "agreement": "The slab's 3 methods with dispersion span 0.13 eV, or 16% of r²SCAN+rVV10's value.", "zero_point_term_to_add_eV": {"r²SCAN+rVV10": -0.05}}, {"quantity": "saddle's energy from the gas", "definition": "The energy of the saddle less that of the reactants apart. It's negative where the saddle lies below the gas's level.", "eV": {"r²SCAN+rVV10": 0.54, "HSE06-D3(BJ)": 0.45, "rev-vdW-DF2": 0.68, "RPBE": 1.14}, "agreement": "The slab's 3 methods with dispersion agree on the sign, and span 0.23 eV, or 43% of r²SCAN+rVV10's value. RPBE, without dispersion, has the same sign as r²SCAN+rVV10.", "zero_point_term_to_add_eV": {"r²SCAN+rVV10": -0.03}}, {"quantity": "reverse barrier", "definition": "The energy of the saddle less that of the path's end.", "eV": {"r²SCAN+rVV10": 1.44, "HSE06-D3(BJ)": 1.55, "rev-vdW-DF2": 1.23, "RPBE": 1.37}, "agreement": "The slab's 3 methods with dispersion span 0.32 eV, or 22% of r²SCAN+rVV10's value.", "zero_point_term_to_add_eV": {"r²SCAN+rVV10": -0.05}}, {"quantity": "largest rise", "definition": "Each method's own largest rise from one state to a later one, between the reactants and the products, among the states that it calculated. In r²SCAN+rVV10 it's from the adsorbed complex to the saddle.", "eV": {"r²SCAN+rVV10": 0.79, "HSE06-D3(BJ)": 0.82, "rev-vdW-DF2": 0.92, "RPBE": 1.14}, "agreement": "The slab's 3 methods with dispersion span 0.13 eV, or 16% of r²SCAN+rVV10's value.", "zero_point_term_to_add_eV": {"r²SCAN+rVV10": -0.05}}, {"quantity": "adsorption energy", "definition": "The energy of the adsorbed complex less that of the reactants apart. It's negative where the gas binds, before it reacts. Only places near the reacting sites were searched.", "eV": {"r²SCAN+rVV10": -0.25, "HSE06-D3(BJ)": -0.37, "rev-vdW-DF2": -0.24, "RPBE": 0.14}, "agreement": "The slab's 3 methods with dispersion agree on the sign, and span 0.13 eV, or 52% of r²SCAN+rVV10's value. RPBE, without dispersion, has the opposite sign to r²SCAN+rVV10.", "zero_point_term_to_add_eV": {"r²SCAN+rVV10": 0.02}}, {"quantity": "reaction energy", "definition": "The energy of the path's end less that of the reactants apart. It's negative where the step releases energy. The product is the minimum in which this path ends, and may not be the lowest.", "eV": {"r²SCAN+rVV10": -0.9, "HSE06-D3(BJ)": -1.09, "rev-vdW-DF2": -0.55, "RPBE": -0.23}, "agreement": "The slab's 3 methods with dispersion agree on the sign, and span 0.54 eV, or 60% of r²SCAN+rVV10's value. RPBE, without dispersion, has the same sign as r²SCAN+rVV10.", "zero_point_term_to_add_eV": {"r²SCAN+rVV10": 0.02}}], "rate_constants": {"about": "log₁₀ of rates in s⁻¹ over one saddle at one site, by harmonic transition-state theory. Each takes its method's energies, and r²SCAN+rVV10's quantum vibrations of the atoms that the zero-point terms cover, with those under 50 cm⁻¹ raised to that. The spread is that of the methods with dispersion. It isn't the whole error, since tunnelling, other paths, anharmonic motion and the other atoms' entropy are left out. None is given where a barrier is too low for the theory, or from a molecule that the method binds by under 3kT. They haven't been checked against measurements, and aren't rates of growth or etching.", "tables": [{"of": "From the gas over the saddle. It's for a free site and an ideal gas at 1 Torr, and holds while adsorbed molecules mostly desorb again. None is given where they would mostly fill the site.", "rates": [{"celsius": 300, "log10_per_second": {"r²SCAN+rVV10": -2.6, "HSE06-D3(BJ)": -1.8, "rev-vdW-DF2": -3.9, "RPBE": -7.9}, "spread_in_decades": 2.1}, {"celsius": 400, "log10_per_second": {"r²SCAN+rVV10": -1.9, "HSE06-D3(BJ)": -1.2, "rev-vdW-DF2": -2.9, "RPBE": -6.3}, "spread_in_decades": 1.7}, {"celsius": 500, "log10_per_second": {"r²SCAN+rVV10": -1.3, "HSE06-D3(BJ)": -0.7, "rev-vdW-DF2": -2.2, "RPBE": -5.2}, "spread_in_decades": 1.5}]}, {"of": "From the adsorbed complex over the saddle. The molecule can desorb instead, so this doesn't rank gases by how readily they react.", "rates": [{"celsius": 300, "log10_per_second": {"r²SCAN+rVV10": 3.8, "HSE06-D3(BJ)": 3.5, "rev-vdW-DF2": 2.6, "RPBE": null}, "spread_in_decades": 1.2}, {"celsius": 400, "log10_per_second": {"r²SCAN+rVV10": 4.7, "HSE06-D3(BJ)": 4.5, "rev-vdW-DF2": 3.7, "RPBE": null}, "spread_in_decades": 1.0}, {"celsius": 500, "log10_per_second": {"r²SCAN+rVV10": 5.4, "HSE06-D3(BJ)": 5.2, "rev-vdW-DF2": 4.6, "RPBE": null}, "spread_in_decades": 0.8}]}, {"of": "Backwards from the path's end over the saddle.", "rates": [{"celsius": 300, "log10_per_second": {"r²SCAN+rVV10": -0.2, "HSE06-D3(BJ)": -1.2, "rev-vdW-DF2": 1.5, "RPBE": 0.3}, "spread_in_decades": 2.7}, {"celsius": 400, "log10_per_second": {"r²SCAN+rVV10": 1.6, "HSE06-D3(BJ)": 0.8, "rev-vdW-DF2": 3.1, "RPBE": 2.1}, "spread_in_decades": 2.3}, {"celsius": 500, "log10_per_second": {"r²SCAN+rVV10": 2.9, "HSE06-D3(BJ)": 2.2, "rev-vdW-DF2": 4.3, "RPBE": 3.4}, "spread_in_decades": 2.1}]}]}, "states": {"about": "All of these are r²SCAN+rVV10's, unless a key names another method. An atom's number is its place in the cell, and a bonded neighbour is any atom within about 1.3 times the sum of the covalent radii, which at a saddle can be a mere contact. Energies count from the surface before the step, with any arriving gas far away. An imaginary wavenumber is from DFT's curvature along a direction that the optimiser's model gave, so its size is a lower limit. Stiff vibrations are the harmonic ones above 1300 cm⁻¹, of the atoms around the reacting bonds alone. Bader's charges are left out where their basins were doubtful, and on a slab with covalent bonds between like atoms, where their signs can mislead. Löwdin's are on another scale, and are too positive by the electrons that their orbitals miss, as their mean shows. A slab's gap and edges are those of the whole thin slab at its k-points, surface states and underside included, so they aren't the material's own. Those points omit Γ, so they can overstate even the slab's gap, and serve only to compare states. Where a molecule has no bound empty level, its LUMO is a state of its box. The dipole is the whole cell's, and is positive where its positive end is on top.", "in_order": [{"state": "the surface before the step", "is": "a minimum", "lengths_Å": {"Ge110–Ge4": 2.63}, "bonded_neighbours_Å": {"Ge3": "Ge14 2.48, Ge17 2.48, Ge15 2.48", "Ge4": "Ge16 2.49, Ge13 2.50, Ge18 2.50, Ge110 2.63", "Ge110": "Ge16 2.59, Ge2 2.62, Ge4 2.63, Ge6 2.63"}, "loewdin_charges_e": {"Ge3": -0.09, "Ge4": 0.03, "Ge110": 0.11, "mean of all atoms": 0.03}, "gap_eV": {"r²SCAN+rVV10": 0.6, "HSE06-D3(BJ)": 0.87}, "band_edges_from_the_vacuum_eV": {"r²SCAN+rVV10": {"highest_filled": -4.81, "lowest_empty": -4.21}, "HSE06-D3(BJ)": {"highest_filled": -4.88, "lowest_empty": -4.01}}, "dipole_e_Å": -0.26}, {"state": "the arriving gas", "is": "a molecule of SiH₄", "lengths_Å": {"Si112–H113": 1.48}, "stiff_vibrations_per_cm": [2237, 2242, 2243, 2244], "bonded_neighbours_Å": {"Si112": "H115 1.48, H114 1.48, H113 1.48, H116 1.48", "H113": "Si112 1.48"}, "loewdin_charges_e": {"Si112": 0.56, "H113": -0.08, "mean of all atoms": 0.05}, "homo_lumo_gap_eV": {"r²SCAN+rVV10": 8.81, "HSE06-D3(BJ)": 9.0}}, {"state": "the adsorbed complex", "is": "a minimum off the path, the lowest that was found with the gas whole, which may lie at another site", "energy_eV": -0.25, "lengths_Å": {"Si112–H113": 1.48, "Si112–Ge2": 3.87, "H114–Ge10": 3.04}, "stiff_vibrations_per_cm": [2203, 2220, 2228, 2233], "bonded_neighbours_Å": {"Ge2": "Ge16 2.50, Ge24 2.50, Ge14 2.50, Ge110 2.62", "Ge10": "Ge19 2.49, Ge22 2.50, Ge24 2.50, Ge111 2.63", "Si112": "H115 1.48, H113 1.48, H116 1.48, H114 1.49", "H113": "Si112 1.48", "H114": "Si112 1.49"}, "loewdin_charges_e": {"Ge2": 0.01, "Ge10": 0.03, "Si112": 0.53, "H113": -0.09, "H114": -0.1, "mean of all atoms": 0.03}, "gap_eV": {"r²SCAN+rVV10": 0.59, "HSE06-D3(BJ)": 0.86}, "dipole_e_Å": -0.25}, {"state": "the path's start", "is": "a minimum", "energy_eV": -0.15, "lengths_Å": {"Si112–Ge3": 3.91, "H113–Ge110": 3.35, "Si112–H113": 1.49, "Ge110–Ge4": 2.62}}, {"state": "the saddle", "is": "a saddle", "energy_eV": 0.54, "lengths_Å": {"Si112–Ge3": 2.65, "H113–Ge110": 1.9, "Si112–H113": 1.74, "Ge110–Ge4": 2.8}, "angles_deg": {"H113–Si112–Ge3": 136, "Si112–H113–Ge110": 119, "Ge4–Ge110–H113": 165}, "imaginary_wavenumber_per_cm": 309, "stiff_vibrations_per_cm": [2080, 2148, 2226], "bonded_neighbours_Å": {"Ge3": "Ge15 2.46, Ge14 2.46, Ge17 2.46, Si112 2.65", "Ge4": "Ge16 2.46, Ge13 2.51, Ge18 2.51, Ge110 2.80", "Ge110": "H113 1.90, Ge2 2.60, Ge6 2.60, Ge16 2.78, Ge4 2.80", "Si112": "H115 1.48, H114 1.49, H116 1.49, H113 1.74, Ge3 2.65", "H113": "Si112 1.74, Ge110 1.90"}, "loewdin_charges_e": {"Ge3": -0.07, "Ge4": 0.02, "Ge110": 0.15, "Si112": 0.5, "H113": -0.1, "mean of all atoms": 0.03}, "gap_eV": {"r²SCAN+rVV10": 0.56, "HSE06-D3(BJ)": 0.83}, "dipole_e_Å": -0.18}, {"state": "the path's end", "is": "a minimum", "energy_eV": -0.9, "lengths_Å": {"Si112–Ge3": 2.38, "H113–Ge110": 1.55, "Si112–H113": 4.72, "Ge110–Ge4": 2.59}, "stiff_vibrations_per_cm": [1959, 2195, 2207, 2209], "bonded_neighbours_Å": {"Ge3": "Si112 2.38, Ge15 2.43, Ge14 2.43, Ge17 2.43", "Ge4": "Ge16 2.47, Ge13 2.52, Ge18 2.52, Ge110 2.59", "Ge110": "H113 1.55, Ge2 2.58, Ge6 2.58, Ge4 2.59, Ge16 2.90", "Si112": "H115 1.49, H114 1.49, H116 1.49, Ge3 2.38", "H113": "Ge110 1.55"}, "loewdin_charges_e": {"Ge3": -0.03, "Ge4": 0.0, "Ge110": 0.16, "Si112": 0.42, "H113": -0.03, "mean of all atoms": 0.03}, "gap_eV": {"r²SCAN+rVV10": 0.52, "HSE06-D3(BJ)": 0.79}, "dipole_e_Å": -0.17}]}, "structures": {"about": "Positions in Å of the reacting groups and the atoms that hold them, with the vacuum along +z. The slab is periodic in its plane, so two bonded atoms may be printed a cell apart. The minima and saddles are r²SCAN+rVV10's.", "the path's start": "Ge2 9.30 0.10 18.03; Ge3 5.74 2.00 18.75; Ge4 12.60 2.01 18.01; Ge6 9.29 3.92 18.04; Ge13 13.77 -0.14 17.50; Ge14 6.85 0.16 17.52; Ge15 3.62 2.01 17.48; Ge16 10.39 2.02 16.86; Ge17 6.84 3.86 17.52; Ge18 13.77 4.15 17.50; Ge110 10.42 2.01 19.46; Si112 7.80 1.94 22.08; H113 9.20 1.93 22.57; H114 7.58 0.73 21.25; H115 6.87 1.94 23.23; H116 7.59 3.16 21.26", "the saddle": "Ge2 9.30 0.14 18.06; Ge3 5.78 2.00 18.48; Ge4 12.54 2.00 18.10; Ge6 9.30 3.87 18.06; Ge13 13.74 -0.13 17.53; Ge14 6.89 0.09 17.42; Ge15 3.52 2.01 17.51; Ge16 10.42 2.01 16.86; Ge17 6.89 3.92 17.42; Ge18 13.74 4.13 17.53; Ge110 10.20 2.01 19.63; Si112 7.24 2.00 20.69; H113 8.95 2.00 21.05; H114 7.52 0.62 20.23; H115 6.46 2.01 21.95; H116 7.52 3.39 20.22", "the path's end": "Ge2 9.39 0.20 18.12; Ge3 5.76 2.00 18.23; Ge4 12.46 2.00 18.11; Ge6 9.38 3.81 18.12; Ge13 13.72 -0.11 17.54; Ge14 6.96 0.03 17.47; Ge15 3.47 2.01 17.43; Ge16 10.39 2.01 16.77; Ge17 6.96 3.98 17.47; Ge18 13.72 4.11 17.54; Ge110 10.40 2.01 19.67; Si112 5.68 1.99 20.61; H113 10.37 2.01 21.22; H114 6.35 0.78 21.14; H115 4.26 2.00 21.06; H116 6.37 3.20 21.15"}, "run_times": ["relaxations with the learned potential PET-MAD and D3(BJ) (111 atoms): 57 s on 8 vCPUs (AMD EPYC).", "search for the step's paths with the learned potential PET-MAD and D3(BJ) (116 atoms): 1,498 s on 16 vCPUs (AMD EPYC).", "r²SCAN+rVV10 relaxation in our DFT code, with the learned potential PET-MAD choosing the steps, 4 runs (111 to 116 atoms): 97 to 1,377 s each on 16 vCPUs (AMD EPYC, AMD EPYC 9755, Intel Xeon).", "r²SCAN+rVV10 single point in our DFT code, with a search for lower electronic states, 7 runs (111 to 116 atoms): 331 to 1,179 s each on 16 vCPUs (AMD EPYC, AMD EPYC 9755, Intel Xeon).", "r²SCAN+rVV10 relaxation of a molecule in our DFT code, with the learned potential PET-MAD choosing the steps (5 atoms): 19 s on 8 vCPUs (AMD EPYC).", "r²SCAN+rVV10 single point of a molecule in our DFT code, with a search for lower electronic states (5 atoms): 20 s on 8 vCPUs (AMD EPYC).", "r²SCAN+rVV10 search for saddles and their ends in our DFT code, with the learned potential PET-MAD choosing the steps (116 atoms): 4,566 s on 16 vCPUs (AMD EPYC).", "rev-vdW-DF2 single point of a molecule in our DFT code, with a search for lower electronic states (5 atoms): 10 s on 8 vCPUs (AMD EPYC).", "RPBE single point of a molecule in our DFT code, with a search for lower electronic states (5 atoms): 6 s on 8 vCPUs (AMD EPYC).", "HSE06-D3(BJ) single point of a molecule in our DFT code, with a search for lower electronic states (5 atoms): 15 s on 8 vCPUs (AMD EPYC).", "rev-vdW-DF2 single point in our DFT code, with a search for lower electronic states (111 atoms): 1,041 s on 16 vCPUs (Intel Xeon).", "RPBE single point in our DFT code, with a search for lower electronic states (111 atoms): 260 s on 16 vCPUs (AMD EPYC).", "HSE06-D3(BJ) single point in our DFT code, with a search for lower electronic states (111 atoms): 1,882 s on 32 vCPUs (Intel Xeon).", "rev-vdW-DF2 single points on 3 structures in our DFT code, with a search for lower electronic states (116 atoms): 913 s on 16 vCPUs (AMD EPYC).", "RPBE single points on 3 structures in our DFT code, with a search for lower electronic states (116 atoms): 918 s on 16 vCPUs (AMD EPYC).", "HSE06-D3(BJ) single points on 3 structures in our DFT code, with a search for lower electronic states (116 atoms): 6,119 s on 32 vCPUs (AMD EPYC 9755).", "r²SCAN+rVV10 force constants by finite differences in our DFT code, 4 runs (111 to 116 atoms): 2,016 to 5,004 s each on 16 vCPUs (AMD EPYC, Intel Xeon).", "r²SCAN+rVV10 force constants by finite differences in our DFT code (5 atoms): 48 s on 8 vCPUs (AMD EPYC)."]}